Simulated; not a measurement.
{"formula": "KTlMgF4", "space_group": "I4mm", "property": "relaxed structure and formation energy", "method": {"name": "r²SCAN", "program": "our DFT code", "known_error": "On oxides and halides in our tests, it missed measured formation enthalpies by 0.07 eV per atom and volumes by 1% on average. Its competing phases and elements may have used any of our builds. Put on one zero, their energies agreed within 0.13 meV per atom in nine of ten, but about one magnetic run in fifty ended in another state."}, "notes": ["A learned potential took the relaxation's first steps, and DFT finished it. No distortion of lower symmetry was looked for, except any that an order of spins or orbitals brings, so the crystal may be unstable against one.", "The values with spin–orbit coupling rest on a further run, with no atom moved. All the others leave it out. In our tests on six compounds, our DFT code and VASP differed by 0.01 eV per atom on average in the coupling's effect on the formation energy.", "The hull is built from a list of measured and predicted phases of these elements, in the same method. Most of those were relaxed by a learned potential and then loosely by DFT, which in a few left the potential's cell as it was.", "Without spin–orbit coupling, which lowers free atoms of Tl, Pb, Bi and Po, the cohesive energy is too high.", "A label such as F1 counts that element's sites, in the structure's order.", "The formation energy is relative to bcc K, hcp Tl, hcp Mg and F₂ molecules.", "Our list of phases has no other structure of this formula, so none was compared.", "Without spin–orbit coupling, the gap in r²SCAN of a halide of Tl or Pb is typically about 10% too narrow.", "With spin–orbit coupling a gap in r²SCAN is usually too narrow, so it needn't be nearer the real one than the gap without."], "structure": {"cell": {"a": 3.995, "c": 13.627}, "sites": [["K", "2a", 0, 0, 0], ["Tl", "2a", 0, 0, 0.299], ["Mg", "2a", 0, 0, 0.6462], ["F", "2a", 0, 0, 0.5011], ["F", "2a", 0, 0, 0.7934], ["F", "4b", 0, 0.5, 0.1448]], "relaxed_in": "r²SCAN", "before_relaxation": {"source": "a calculated one from the Alexandria database", "space_group": "I4mm", "cell": {"a": 4.068, "c": 13.823}, "sites": [["K", "2a", 0, 0, 0], ["Tl", "2a", 0, 0, 0.2988], ["Mg", "2a", 0, 0, 0.6462], ["F", "2a", 0, 0, 0.5006], ["F", "2a", 0, 0, 0.7938], ["F", "4b", 0, 0.5, 0.1446]]}}, "values": {"formation_energy_eV_per_atom": -3.061, "energy_above_hull_meV_per_atom": 33, "cohesive_energy_eV_per_atom": 4.23, "band_gap_eV": 4.45, "gap_is_direct": true, "least_direct_gap_eV": 4.45, "density_g_per_cm3": 5.25, "volume_Å3_per_atom": 15.53, "magnetic_order": "none", "formation_energy_with_spin_orbit_eV_per_atom": -3.033, "band_gap_with_spin_orbit_eV": 4.18, "least_direct_gap_with_spin_orbit_eV": 4.18, "dimensions_of_bonding": 3, "is_polar": true, "nearest_neighbours_Å": {"Mg–F": 1.98, "Tl–F": 2.75, "K–F": 2.81}, "neighbours": {"K": "9 F (4 at 2.81 and 5 at 2.82 Å)", "Tl": "9 F (1 at 2.75, 4 at 2.83 and 4 at 2.90 Å)", "Mg": "6 F (1 at 1.98, 4 at 2.00 and 1 at 2.01 Å) [MgF₆ octahedron]", "F1": "1 Mg at 1.98 Å, 1 Tl at 2.75 Å and 4 K at 2.82 Å", "F2": "1 Mg at 2.01 Å, 1 K at 2.82 Å and 4 Tl at 2.83 Å", "F3": "2 Mg at 2.00 Å (179° apart), 2 K at 2.81 Å and 2 Tl at 2.90 Å"}, "shortest_distances_of_other_pairs_Å": {"K–Mg": 3.46, "Tl–Mg": 3.51, "K–Tl": 3.93, "K–K": 3.99, "Tl–Tl": 3.99, "Mg–Mg": 3.99}, "lowest_mixture_of_other_formulas": [{"formula": "KMgF3", "space_group": "Pm-3m", "share_of_atoms": 0.714, "formation_energy_eV_per_atom": -3.577, "structure_is_from": "the Materials Project"}, {"formula": "TlF", "space_group": "Pbcm", "share_of_atoms": 0.286, "formation_energy_eV_per_atom": -1.882, "structure_is_from": "the Materials Project"}], "energy_above_that_mixture_meV_per_atom": 33}, "notes_on_the_results": {"notes": ["Through its 9 F, Tl shares faces with 4 Tl and 4 Mg, and corners with 4 Tl and 1 Mg. Through its 6 F, Mg shares faces with 4 Tl, and corners with 1 Tl and 4 Mg (Mg–F–Mg 179°). That count leaves out K.", "No moments survive from a start with parallel spins.", "The band gap is direct, at the zone-boundary point k = (0.5, 0, 0.5). Here k is in the reciprocal axes of the conventional cell."]}, "run_times": {"relaxation_and_ground_state": ["The learned potential PET-MAD, first guess at the structure, which DFT may not use (7 atoms): 9 s on 4 vCPUs (AMD EPYC).", "Our DFT code, r²SCAN single point, 2 runs (7 atoms): 5 s (75 k-points) and 16 s (100 k-points, spin-polarised) on 4 vCPUs (Intel Xeon).", "Our DFT code, r²SCAN relaxation, 3 runs (7 atoms): from 10 s (100 k-points, 4 steps) to 17 s (100 k-points, 6 steps) on 4 vCPUs (Intel Xeon), summing to 38 s.", "Our DFT code, r²SCAN single point with band energies, 2 runs (7 atoms, 100 k-points): 8 s (bands at 13 k-points) and 10 s (bands at 61 k-points) on 4 vCPUs (Intel Xeon).", "Our DFT code, r²SCAN+SOC single point with band energies (7 atoms, 75 k-points, bands at 7 k-points): 18 s on 4 vCPUs (Intel Xeon).", "Our DFT code, r²SCAN+SOC single point with band energies (7 atoms, 75 k-points, with a search for the band edges over many further k-points): 9 s on 16 vCPUs (Intel Xeon).", "Together these used 9.3 vCPU-minutes."]}}